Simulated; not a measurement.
{"formula": "MnRu4Al3", "space_group": "Pmmm", "property": "magnetic ground state among collinear orders", "method": {"name": "r²SCAN", "program": "dft", "known_error": "On metals of V to Ni other than oxides and halides in our tests, it told rightly whether a magnet has a net moment or is an antiferromagnet in 82 of 96, made strong magnets' net moments 14% too large on average, and gave moments to 13 of 22 that have no magnetic order. Its competing phases and elements may have used any of our builds. Put on one zero, their energies agreed within 0.13 meV per atom in nine of ten, but about one magnetic run in fifty ended in another state."}, "notes": ["The moments are spins alone, and a site's is that within a sphere whose radius is about 0.4 of its atom's shortest bond.", "A label such as Ru1 counts that element's sites, in the structure's order.", "The polarisation is averaged over about 0.1 eV.", "Moments that are too large can reverse the polarisation's sign, as they do in iron.", "In our tests r²SCAN made most magnetic metals' net moments too large, a few by over half. A weak moment can be several times too large, and even a large one may not be real."], "caution": "Some of these results are doubtful; see the notes after them.", "values": {"magnetic_order": "ferromagnetic", "kind_of_order_is_decided_in_this_method": true, "net_moment_μB_per_formula_unit": 2.66, "magnetisation_T": 0.29, "site_moments_μB": {"Mn": 3.23, "Ru1": -0.17, "Ru2": -0.08, "Ru3": -0.18}, "spin_polarisation_at_fermi_level_percent": 23, "list_of_orders": [{"order": "parallel spins", "energy_meV_per_magnetic_atom": 0}, {"order": "spins opposed in none of the Mn–Mn pairs at 2.99 Å, none at 4.22 Å and half at 8.43 Å", "energy_meV_per_magnetic_atom": 12.6}, {"order": "spins opposed in none of the Mn–Mn pairs at 2.99 Å, none at 4.22 Å and all at 8.43 Å", "energy_meV_per_magnetic_atom": 23}, {"order": "spins opposed in all of the Mn–Mn pairs at 2.99 Å, all at 4.22 Å and none at 8.43 Å", "energy_meV_per_magnetic_atom": 36}]}, "structure": {"cell": {"a": 2.987, "b": 4.219, "c": 8.427}, "sites": [["Mn", "1a", 0, 0, 0], ["Ru", "1f", 0.5, 0.5, 0], ["Ru", "1h", 0.5, 0.5, 0.5], ["Ru", "2s", 0.5, 0, 0.2463], ["Al", "1c", 0, 0, 0.5], ["Al", "2r", 0, 0.5, 0.25]], "relaxed_in": "r²SCAN", "starting_structure": "a calculated one from the Alexandria database"}, "ground_state": {"method": "r²SCAN", "program": "dft", "energy_above_hull_meV_per_atom": 24}, "notes_on_the_results": {"notes": ["By their coarse meshes of k-points, the list's energies can be several meV off.", "The crystal lies 24 meV per atom above another structure of this formula, one built by analogy with a form of MoRu₄Al₃, in space group P4/mmm.", "This is the lowest state found from 11 collinear starts. The list's distances and energies, per Mn, are from rougher runs with fewer k-points, on the structure relaxed from parallel spins. With the two compared states relaxed and with the full k-points, the best other state of short period (spins opposed in none of the pairs at 2.99 Å, none at 4.22 Å and all at 8.43 Å) lies 21 meV per Mn higher. An order that turns over less often, as with two layers up and two down, or unevenly, as with one spin in four, lies closer to parallel spins, at +9.5 meV per Mn with the full k-points, but isn't counted as the best other state. The list leaves out further states, from +37 up."]}}